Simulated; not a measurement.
{"formula": "Li2AgPuBr8", "space_group": "P-1", "property": "band gap", "method": {"name": "HSE06, without phonons or spin–orbit coupling", "program": "dft", "known_error": "We have no test on such magnets, and in our tests on four magnetic dioxides of actinides HSE06 missed the measured gap by 0.3 eV on average."}, "notes": ["Whether the gap is direct is judged in the zone of the magnetic cell, which is twice as large as the crystal's primitive cell and folds its bands.", "Spin–orbit coupling, which is left out, splits a partly filled f shell, and may change this gap markedly.", "The remaining notes are on the crystal's structure and ground state.", "A partly filled 5f shell has several states in r²SCAN, and a calculation can end in one that is up to 0.1 eV per atom above the lowest, with another gap and another ranking of the magnetic orders.", "r²SCAN puts the filled 5f levels of plutonium too high and the empty ones too low, so the real gap may be much wider than r²SCAN's, as it was by 1.5 to 2 eV in our tests of three dioxides.", "r²SCAN+rVV10 can choose the wrong magnetic order, or give one to a crystal that really has none."], "caution": "The crystal's structure or ground state is in some doubt; see the notes after the results.", "values": {"band_gap_eV": 0.88, "gap_type": "indirect", "least_direct_gap_eV": 0.96, "band_gap_with_spin_orbit_eV": null}, "structure": {"cell": {"a": 6.448, "b": 6.804, "c": 7.919, "alpha": 88.14, "beta": 88.66, "gamma": 81.02}, "sites": [["Li", "2i", 0.4643, 0.4616, 0.2464], ["Ag", "1a", 0, 0, 0], ["Pu", "1b", 0, 0, 0.5], ["Br", "2i", 0.208, 0.1608, 0.7555], ["Br", "2i", 0.2577, 0.1585, 0.2718], ["Br", "2i", 0.257, 0.6385, 0.5109], ["Br", "2i", 0.2897, 0.6771, 0.0015]], "relaxed_in": "r²SCAN+rVV10", "starting_structure": "a calculated one from the Alexandria database"}, "ground_state": {"method": "r²SCAN+rVV10", "program": "dft", "energy_above_hull_meV_per_atom": 54, "band_gap_eV": 0.23, "band_gap_with_spin_orbit_eV": 0.23, "magnetic_order": "antiferromagnetic"}, "notes_on_the_results": {"notes": ["HSE06 with spin–orbit coupling isn't set up here for magnets. The change that the coupling makes in r²SCAN+rVV10 would leave a gap of 0.88 eV, but what it does to this partly filled shell there needn't hold in HSE06.", "The remaining notes are on the crystal's structure and ground state.", "The ground state's moments on plutonium are the spins alone, without the orbital moments that spin–orbit coupling brings. The real moments on plutonium, and their order, may be quite different, or they may vanish."]}, "run_times": {"this_property": ["HSE06 single point with band energies, 3 runs (24 atoms, 12 k-points, spin-polarised): from 19 min (bands at 14 k-points) to 22 min (bands at 13 k-points) on 32 vCPUs (Intel Xeon), summing to 60 min.", "PBEsol+U single point, 2 runs (24 atoms, 4 k-points, spin-polarised): 33 to 37 s each on 4 vCPUs (Intel Xeon).", "PBEsol+U single point (24 atoms, 4 k-points, spin-polarised): 60 s on 16 vCPUs (Intel Xeon).", "PBEsol+U search for the lowest filling of the orbitals (24 atoms, 4 k-points, spin-polarised, light settings): 5.8 min on 4 vCPUs (Intel Xeon).", "Together these used 33 vCPU-hours."]}}